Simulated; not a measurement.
{"material": "amorphous Al₅₄Hf₂₆Si₁₂Y₈ oxide", "nominal_atomic_percent": {"Al": 20.07, "Hf": 9.67, "O": 62.83, "Si": 4.46, "Y": 2.97}, "how_its_cells_were_made": "The learned potential PET-MAD-S 1.6 cooled 6 melts of about 100 atoms (starting temperature 3700 to 4500 K) at 81 to 99 K/ps, with its pressure corrected to DFT's, to 45% of their starting temperature, and then to 300 K in a few ps. VASP, in r²SCAN+rVV10 without spin, then relaxed each glass's atoms and volume at 0 K. Springs kept the hot anions from pairing. So fast a quench leaves more disorder than a real glass has, and the composition may really crystallise or unmix.", "cell": "Number 4 of 6. One cell's values scatter about the glass's.", "atoms_in_the_cell": {"Al": 19, "Hf": 10, "O": 63, "Si": 5, "Y": 3}, "structure": {"method": "A learned potential's quench, last relaxed in r²SCAN+rVV10 by our DFT code.", "cubic_cell_side_angstrom": 10.521, "positions_angstrom": {"Al": [[1.22, 4.09, 9.3], [6.15, 0.57, 2.89], [6.91, 2.71, 4.97], [0.87, 7.61, 5.93], [8.42, 4.91, 3.01], [7.33, 6.64, 5.01], [9.66, 5.38, 0.75], [1.2, 10.33, 5.3], [5.58, 3.41, 2.64], [3.55, 3.86, 0.68], [8.85, 3.3, 9.08], [1.76, 6.49, 0.61], [5.39, 5.87, 10.23], [3.43, 9.45, 6.96], [1.96, 2.05, 6.98], [3.61, 7.65, 4.99], [0.94, 9.59, 8.29], [2.75, 4.86, 5.48], [7.32, 9.93, 4.86]], "Hf": [[6.17, 0.49, 7.37], [7.45, 7.85, 1.97], [3.26, 1.98, 3.85], [8.81, 8.48, 7.29], [4.48, 6.59, 2.52], [3.21, 6.57, 8.1], [4.85, 3.63, 8.07], [8.59, 10.47, 9.89], [3.08, 9.65, 2.07], [3.07, 1.1, 9.88]], "O": [[5.14, 4.82, 1.44], [6.34, 5.02, 8.94], [3.92, 4.95, 6.97], [0.26, 9.25, 6.64], [6.64, 0.8, 9.74], [4.0, 4.87, 9.72], [9.04, 1.74, 8.21], [0.58, 7.37, 4.23], [5.76, 7.22, 0.9], [1.88, 6.19, 6.41], [0.95, 3.52, 7.65], [0.31, 1.37, 6.13], [3.86, 2.96, 2.19], [8.66, 2.82, 5.71], [4.49, 10.29, 8.22], [7.18, 3.78, 3.42], [0.11, 6.75, 0.75], [1.76, 5.82, 9.42], [8.73, 5.65, 4.53], [1.08, 9.07, 2.13], [9.92, 6.87, 6.73], [4.17, 10.08, 0.38], [10.1, 4.15, 10.05], [6.17, 2.52, 6.88], [2.13, 4.99, 1.71], [3.7, 5.94, 4.34], [2.6, 0.43, 6.36], [3.11, 7.44, 1.21], [8.36, 0.19, 6.29], [7.61, 9.11, 0.41], [4.88, 2.57, 10.15], [7.89, 7.08, 8.46], [5.75, 10.14, 5.75], [2.33, 8.52, 8.21], [1.21, 4.79, 4.37], [8.62, 4.55, 7.85], [1.52, 0.64, 8.74], [5.18, 2.8, 4.3], [4.07, 8.34, 3.43], [8.1, 5.78, 1.48], [7.28, 9.56, 8.24], [10.29, 9.95, 4.12], [6.32, 1.92, 1.7], [1.4, 2.69, 2.94], [7.56, 3.14, 10.23], [9.38, 0.98, 0.74], [2.28, 8.72, 5.46], [2.08, 0.34, 3.77], [7.21, 1.12, 4.18], [6.77, 5.76, 6.41], [4.8, 7.15, 9.1], [7.81, 8.29, 5.48], [4.26, 7.84, 6.6], [2.68, 3.03, 5.53], [9.89, 9.26, 8.99], [2.08, 0.66, 1.05], [6.38, 6.74, 3.5], [2.22, 3.03, 10.32], [4.43, 0.44, 3.0], [9.2, 8.09, 2.65], [3.42, 2.32, 8.07], [6.85, 9.48, 3.09], [10.06, 4.43, 2.32]], "Si": [[0.06, 8.53, 3.28], [1.11, 4.27, 2.85], [9.26, 1.54, 6.55], [7.42, 5.67, 7.88], [6.39, 2.13, 0.08]], "Y": [[10.12, 4.8, 6.09], [0.33, 0.84, 2.29], [5.66, 8.97, 9.79]]}}, "density": {"method": "The volume that VASP's r²SCAN+rVV10 gave after the learned potential's quench.", "known_error": "It was 4% from the measured density (root mean square) in 45 oxide glasses and dense films.", "g_per_cm3": 5.29}, "thermal_conductivity": {"method": "Calculated by the harmonic theory of Allen and Feldman, in r²SCAN+rVV10 without spin, by our plane-wave PAW DFT code. That relaxed the cell's atoms again at its volume, to 0.003 eV/Å, and found its force constants by perturbation theory, at 500 eV and Γ. They were interpolated to 4×4×4 wavevectors, with the long-ranged forces of the Born charges. A mode's diffusivity sums its couplings to the others by the heat flux, and we gave that sum's delta function a Gaussian's standard deviation of 1.4 meV, which is four spacings of the lower half of the modes. The modes have Bose–Einstein statistics, and the structure is frozen at every temperature. Anharmonicity, the long free paths of sound waves, any electrons' heat and a film's interfaces are left out.", "known_error": "It usually reads low, and it failed its check on films. For about 55 bulk oxide glasses at room temperature, it gave a median 0.8 of the measured value, and 0.65 to 1.1 for eight in ten. About a quarter of those were measured as diffusivities, which we multiplied by our own heat capacities. For 19 oxide and nitride films the median was 0.8 too, but that range was 0.5 to 1.6, and it predicted the changes between one laboratory's films no better than assuming none. In–Zn and In–Ga–Zn oxides read 0.45 to 0.75, and no oxide of Hf or Zr could be checked. Other temperatures are nearly unchecked, and the cold values can be much lower still, as Si₃N₄'s was at 100 K.", "at_300_k_w_per_m_k": 0.889, "along_x_y_and_z_at_300_k_w_per_m_k": [0.817, 0.905, 0.944], "by_temperature_w_per_m_k": {"100 K": 0.365, "150 K": 0.551, "200 K": 0.697, "250 K": 0.807, "300 K": 0.889, "400 K": 0.995, "500 K": 1.06, "600 K": 1.09}}, "dielectric_response": {"method": "Perturbation theory in r²SCAN+rVV10 by our DFT code, on a shifted 2×2×2 mesh, with the ions' part from the harmonic modes at Γ. One soft mode can dominate that part in a cell.", "known_error": "These weren't themselves checked against measurements. In 356 oxide cells both constants were a median 2% above those of a method in VASP, whose static constant erred by about 25% against measured oxides. That one was 1.6 to 1.8 times too high for five of nine films with much La or Zr, and only 0.4 to 0.6 of the four highest measured constants, those of Nb₂O₅, SrTa₂O₆, LaLuO₃ and a bismuth borate.", "electronic_dielectric_constant": 3.3, "static_dielectric_constant": 11.1, "mean_born_charges_e": {"Al": 2.89, "Hf": 4.61, "O": -2.05, "Si": 3.33, "Y": 3.79}}, "run_times": ["r²SCAN+rVV10 relaxation, perturbation theory with a field and Allen–Feldman sums in our DFT code (100 atoms): 567 s on 16 vCPUs (AMD EPYC)."]}